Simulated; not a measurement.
{"formula": "Ca2MgAu3Zn4", "space_group": "P-4m2", "property": "electric field gradients and quadrupole couplings", "method": {"name": "r²SCAN", "program": "dft", "known_error": "These runs use's own PAW data, which differ from the ground state's."}, "notes": ["The gradients are for atoms at rest. Vzz is the tensor's principal value of largest size. A coupling is the size of eQVzz/h, for the isotope's tabulated quadrupole moment Q (Stone, IAEA, INDC(NDS)-0833, 2021). A site's number counts its element's sites in the structure's order.", "Spin–orbit coupling is left out, which can move the gradients at and beside Au. In our tests it moved some heavy elements' by next to nothing, and Bi's in Bi₂Se₃ by over half."], "caution": "Some of these results are doubtful; see the notes after them.", "values": {"sites": {"Ca": {"Vzz_1e21_V_per_m2": 2.13, "asymmetry": 0.34, "isotope": "43Ca", "quadrupole_coupling_size_MHz": 2.1, "highest_NQR_line_MHz": 0.445}, "Mg": {"Vzz_1e21_V_per_m2": null}, "Au1": {"Vzz_1e21_V_per_m2": -8.18, "asymmetry": 0.0, "Vzz_axis": "along c", "isotope": "197Au", "quadrupole_coupling_size_MHz": 108, "highest_NQR_line_MHz": 54.1}, "Au2": {"Vzz_1e21_V_per_m2": -14.6, "asymmetry": 0.02, "Vzz_axis": "along c (towards a neighbouring Zn)", "isotope": "197Au", "quadrupole_coupling_size_MHz": 193, "highest_NQR_line_MHz": 96.7}, "Zn1": {"Vzz_1e21_V_per_m2": -1.23, "asymmetry": 0.0, "isotope": "67Zn", "quadrupole_coupling_size_MHz": 3.63, "highest_NQR_line_MHz": 1.09}, "Zn2": {"Vzz_1e21_V_per_m2": -1.28, "asymmetry": 0.0, "isotope": "67Zn", "quadrupole_coupling_size_MHz": 3.79, "highest_NQR_line_MHz": 1.14}, "Zn3": {"Vzz_1e21_V_per_m2": -5.08, "asymmetry": 0.65, "isotope": "67Zn", "quadrupole_coupling_size_MHz": 15.0, "highest_NQR_line_MHz": 4.2}}}, "structure": {"cell": {"a": 4.103, "c": 11.865}, "sites": [["Ca", "2g", 0, 0.5, 0.2605], ["Mg", "1a", 0, 0, 0], ["Au", "1b", 0.5, 0.5, 0], ["Au", "2g", 0, 0.5, 0.6391], ["Zn", "1c", 0.5, 0.5, 0.5], ["Zn", "1d", 0, 0, 0.5], ["Zn", "2g", 0, 0.5, 0.853]], "relaxed_in": "r²SCAN", "starting_structure": "a calculated one from the Alexandria database"}, "ground_state": {"method": "r²SCAN", "program": "dft", "energy_above_hull_meV_per_atom": 52, "magnetic_order": "none"}, "notes_on_the_results": {"notes": ["In 10²¹ V/m², Vzz comes out as +0.03 (asymmetry 0.00) at Mg. That isn't given as a value, since it changes much with the k-points.", "At Au1, a coarser mesh of k-points changes the gradient by 6%.", "By Löwdin's projections in the DFT code, Au1's d orbitals hold 9.79 electrons, and dxy + dx²−y² − (dxz + dyz)/2 − dz² is +0.02, with z along the axis of Vzz; Au2's d orbitals hold 9.74 electrons, and dxy + dx²−y² − (dxz + dyz)/2 − dz² is +0.01, with z along the axis of Vzz. These counts move charge from anions to cations, so they compare only between sites with like neighbours, and to about 0.03 electron. A positive imbalance makes Vzz more positive, but uneven p orbitals, which aren't counted, often outweigh it.", "The gradient at Au1 and Au2 is less sure than the known error says. Those of linear gold(I) were 11 to 38% too small, and those of square-planar gold(III) up to 1.9 mm/s off, most of all where the measured one is near zero.", "At Ca, Zn1, Zn2 and Zn3, a coarser mesh of k-points may change the gradient by up to a quarter, or by 0.04 × 10²¹ V/m² where it is small."]}, "run_times": {"this_property": ["r²SCAN single point with electric field gradients (10 atoms, 1,960 k-points): 87 s on 4 vCPUs (Intel Xeon).", "r²SCAN single point with electric field gradients on a coarser k-mesh as a check (10 atoms, 968 k-points): 67 s on 4 vCPUs (Intel Xeon).", "r²SCAN single point (10 atoms, 432 k-points): 41 s on 4 vCPUs (AMD EPYC).", "Together these used 13 vCPU-minutes."]}}